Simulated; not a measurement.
{"formula": "AgBiGe2S6", "space_group": "C2/c", "property": "electric field gradients and quadrupole couplings", "method": {"name": "r²SCAN", "program": "dft", "known_error": "In our tests on 74 crystals, 83 quadrupole couplings of various elements lay typically 10% from the measured ones, and within 25% four times in five, though small ones can be far off."}, "notes": ["The gradients are for atoms at rest. Vzz is the tensor's principal value of largest size. A coupling is the size of eQVzz/h, for the isotope's tabulated quadrupole moment Q (Stone, IAEA, INDC(NDS)-0833, 2021, and for Bi arXiv:2503.19488). A site's number counts its element's sites in the structure's order. The gradients are calculated with harder PAW data than usual, which can change the gradients at elements other than Bi by about a tenth.", "Spin–orbit coupling is left out, which can move the gradients at and beside Bi. In our tests it moved some heavy elements' by next to nothing, and Bi's in Bi₂Se₃ by over half.", "The remaining notes are on the crystal's structure and ground state.", "r²SCAN puts Cu's and Ag's filled d levels too high, so such a compound's gap is typically 0.6 to 1.1 eV too narrow, and can close.", "With spin–orbit coupling a gap in r²SCAN is usually too narrow, so it needn't be nearer the real one than the gap without."], "structure": {"cell": {"a": 12.737, "b": 11.858, "c": 6.529, "beta": 106.1}, "sites": [["Ag", "4e", 0, 0.1981, 0.25], ["Bi", "4e", 0, 0.6232, 0.25], ["Ge", "8f", 0.2024, 0.0771, 0.7621], ["S", "8f", 0.1178, 0.4195, 0.1737], ["S", "8f", 0.135, 0.0698, 0.046], ["S", "8f", 0.1361, 0.2366, 0.6006]], "relaxed_in": "r²SCAN", "starting_structure": "a calculated one from the Alexandria database"}, "values": {"sites": {"Ag": {"Vzz_1e21_V_per_m2": -15.8, "asymmetry": 0.32}, "Bi": {"Vzz_1e21_V_per_m2": -2.54, "asymmetry": 0.38, "Vzz_axis": "at 71° to its shortest bond (to S)", "isotope": "209Bi", "quadrupole_coupling_size_MHz": 25.9, "highest_NQR_line_MHz": 4.27}, "Ge": {"Vzz_1e21_V_per_m2": -3.04, "asymmetry": 0.54, "isotope": "73Ge", "quadrupole_coupling_size_MHz": 14.4, "highest_NQR_line_MHz": 2.35}, "S1": {"Vzz_1e21_V_per_m2": 13.1, "asymmetry": 0.54, "isotope": "33S", "quadrupole_coupling_size_MHz": 22.1, "highest_NQR_line_MHz": 11.5}, "S2": {"Vzz_1e21_V_per_m2": -18.4, "asymmetry": 0.58, "isotope": "33S", "quadrupole_coupling_size_MHz": 30.9, "highest_NQR_line_MHz": 16.3}, "S3": {"Vzz_1e21_V_per_m2": 13.7, "asymmetry": 0.64, "isotope": "33S", "quadrupole_coupling_size_MHz": 23.0, "highest_NQR_line_MHz": 12.3}}}, "ground_state": {"method": "r²SCAN", "program": "dft", "energy_above_hull_meV_per_atom": 53, "magnetic_order": "none"}, "notes_on_the_results": {"notes": ["By Löwdin's projections, Bi's p orbital along the axis of Vzz holds 0.70 electrons, and the two across it 0.70 each on average. These counts move charge from anions to cations, so they compare only between sites with like neighbours, and to about 0.03 electron. In our tests an imbalance of under 0.2 electron followed the gradient poorly."]}, "run_times": {"this_property": ["r²SCAN single point with electric field gradients (20 atoms, 90 k-points, 800 eV cutoff): 25 s on 16 vCPUs (AMD EPYC).", "r²SCAN single point (20 atoms, 90 k-points): 16 s on 16 vCPUs (AMD EPYC).", "Together these used 11 vCPU-minutes."]}}